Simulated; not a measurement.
{"subject": "2H-WS₂ with Te on 2.08% of the S sites (7.7×10²⁰ cm⁻³)", "series": ["Dopants on 2.08% of the S sites of 2H-WS₂ (7.7×10²⁰ cm⁻³)", "Te on S in 2H-WS₂"], "host": {"name": "2H-WS₂", "space_group": "P6_3/mmc", "conventional_vectors_ang": {"a": [3.17, 0.0, 0.0], "b": [-1.585, 2.746, 0.0], "c": [0.0, 0.0, 12.494]}, "about": "Its lattice was relaxed beforehand in our DFT code, with r²SCAN+rVV10. It's the bulk layered crystal, and not a monolayer. Where the cell has several layers, only one holds a dopant.", "conduction_edge_at": "0.53 of the way from Γ to K", "valence_edge_at": "Γ"}, "cell": {"about": "One neutral dopant in a periodic cell with the undoped lattice, so the dopants form an ordered array, all of them substitutional, with no pairs, clusters or compensating defects. It doesn't show whether so much can be dissolved, or how much of it would be active in a real sample. In particular, one neutral dopant can't form a negative DX centre by taking another's electron.", "formula": "W24S47Te", "nearest_dopants_apart_ang": 11.0, "vectors_ang": [[0.0, -10.983, 0.0], [-9.511, -5.491, 0.0], [0.0, 0.0, -12.494]]}, "structure": {"method": "r²SCAN+rVV10 in VASP 6.6.1 (our patched build), on a k-mesh of 3×3×3, through Γ, with our own optimiser. PBEsol first relaxed 6 starts with no symmetry in a cell of 72 atoms: the dopant on its site, with its neighbours moved out or in, with a bond broken in either of two ways, and shaken. r²SCAN+rVV10 then relaxed the lowest few there, each with the symmetry that it nearly had, and the best once more with no symmetry and a bond stretched. A form with less symmetry is taken only if it's lower by about 0.03 eV. In r²SCAN+rVV10, a dopant whose valence differs from the replaced atom's began with a moment, and unless one is given lost it, or was lower without it. A hybrid's own relaxation, which wasn't run, might trap a carrier that this leaves free.", "site": "S site, beside 3 W", "point_group": "3m", "keeps_the_site's_symmetry": true, "dopant's_move_ang": 0.35, "bonds_ang": ["W 2.694", "W 2.694", "W 2.694"], "the_replaced_atom's_bonds_ang": ["W 2.409", "W 2.409", "W 2.409"], "atoms_near_the_dopant_ang": ["Te 0.000 0.000 0.000", "W 0.000 1.871 1.937", "W -1.621 -0.936 1.937", "W 1.621 -0.936 1.937", "S -1.602 -2.774 0.383", "S 3.204 0.000 0.383", "S 1.602 -2.774 0.383", "S -1.602 2.775 0.383", "S -3.204 0.000 0.383", "S 1.602 2.775 0.383", "S 0.000 1.843 -2.801", "S -1.596 -0.921 -2.801", "S 1.596 -0.921 -2.801", "S 0.000 0.000 3.448", "W 3.173 1.832 1.950", "W 0.000 -3.664 1.950", "W -3.174 1.832 1.950"]}, "lattice_strain": {"method": "r²SCAN+rVV10 in VASP 6.6.1 (our patched build): the doped cell's stress, less the undoped cell's and corrected for the plane waves' cutoff and the forces left on its atoms, over the host's stiffness. This is the strain that would free the cell, to first order, averaged over the dopant's orientations. It includes the free carriers' own effect. The bands below are at the undoped lattice, and the gap's further change is the undoped host's under this strain, in r²SCAN+rVV10.", "known_error": "Against measured lattices, for 17 dopants in Si, Ge, diamond, GaAs, GaSb and two oxides, the median error in the strain over the dopants' density was 0.25 Å³, or 9%, with every sign right, which passed our check. In those oxides, Nb's in SrTiO₃ was 1% too large, and Sn's in In₂O₃ 37% too small. It has no layered host.", "mean_linear_strain_percent": 0.416, "by_axis_percent": {"across c": 0.188, "along c": 0.874}, "linear_strain_over_the_dopants'_density_ang3": 5.44, "gap's_further_change_eV": 0.043}, "bands": {"method": "Each method is a self-consistent run in VASP 6.6.1 (our patched build) on the structure above, with a Gaussian smearing of 0.08 eV and no spin–orbit coupling. Our own script unfolds its orbitals by projecting them on the host's Bloch states. A doped cell's band edge is where most of the weight of the host's edge state has gone, so the dopant's own states may lie in the gap beyond it. Where the dopant splits degenerate states, an edge or valley is the mean of those that fold onto one k-point of the cell. Changes are from the same cell with no dopant, and an edge's own shift is against the mean potential at the cores of the host's atoms beyond the dopant's neighbours. A share on an atom is that of the weight within all the atoms' spheres. Carriers count as free where over half of their orbital (or 35%, if that gives a whole number of them) lies on the host's few states nearest the edge, or nearly all on its nearest dozen, and the edge itself holds some. Two filled orbitals that share one such state evenly count as one. The plane waves reach 330 eV, with the PAW files S_GW, Te_GW and W_sv. The array folds host states near the conduction edge onto each other, and the dopant's self-consistent potential mixes them. The scattering potential is the root-mean-square matrix element between those that first become nearly level, about 0.00 eV from the edge and 0.66 Å⁻¹ apart, times the cell's volume. Where a second band is nearly level at the same wavevector, the mean includes the element with it too, which may be zero by symmetry. In the Born approximation the rate of scattering between them goes as its square. It isn't a mobility, and says nothing of scattering between other states. It's left out where the dopant mixes them strongly with further levels.", "known_error": "For 11 isovalent dopants in tetrahedral hosts and In₂O₃, HSE06's change of gap, with the lattice free, always had the measured sign, and a median error of 0.02 eV, or 18% (15 to 34% in the meta-GGAs). It missed our check on the differences between one host's dopants. In our tests on F in ZnO and Al in Si, a cutoff of 620 eV with finer grids moved the meta-GGAs' change of gap, Fermi level and mass by at most 1%. For Al in 54 atoms of Si, a finer k-mesh moved HSE06's by 3%, 1% and under 1%. The array's shape matters. For 147 dopants in two shapes of cell, scaled to one concentration, r²SCAN's change of gap differed by a median of 0.012 eV (28% of it), and for one in ten by over 0.04 eV, or more than its own size.", "HSE06, a screened hybrid": {"k_mesh": "2×2×2, shifted off Γ", "spin": "It was run without spin.", "outcome": "It gives no free carriers.", "undoped_gap_eV": 1.576, "gap_change_eV": -0.042, "conduction_edge": {"shift_eV": -0.032, "weight_kept_percent": 98, "on_the_dopant_percent": 2.1, "split_between": [{"shift_eV": -0.053, "weight_percent": 74}, {"shift_eV": 0.03, "weight_percent": 24}]}, "valence_edge": {"shift_eV": 0.01, "weight_kept_percent": 99, "on_the_dopant_percent": 0.7}, "gap_between_the_cell's_filled_and_empty_bands_at_the_k_points_run_eV": 1.495, "next_valleys": [{"band": "conduction", "at": "0.25 of the way from K to H", "from_the_edge_when_undoped_eV": 0.122, "change_eV": 0.066}], "conduction_band_at_the_level_that_one_electron_for_each_dopant_would_reach": {"slope_over_the_undoped_band's": 1.02, "at_each_pair_of_k_points": [0.96, 1.05, 1.05, 0.99], "with_only_the_seven_nearest_put_down_to_the_array": 1.02, "with_the_array's_own_slowing": 1.02, "weight_kept_percent": 97, "on_the_dopant_percent": 1.3, "mostly_in_its_shell": "p", "on_the_replaced_atom_when_undoped_percent": 0.5}, "scattering_potential_for_electrons_eV_ang3": 23.0}, "r²SCAN, a meta-GGA": {"k_mesh": "5×5×5, through Γ", "spin": "It was run without spin.", "outcome": "It gives no free carriers.", "undoped_gap_eV": 1.149, "gap_change_eV": -0.034, "conduction_edge": {"shift_eV": -0.027, "weight_kept_percent": 98, "on_the_dopant_percent": 2.0, "split_between": [{"shift_eV": -0.047, "weight_percent": 73}, {"shift_eV": 0.03, "weight_percent": 25}]}, "valence_edge": {"shift_eV": 0.007, "weight_kept_percent": 99, "on_the_dopant_percent": 0.6}, "gap_between_the_cell's_filled_and_empty_bands_at_the_k_points_run_eV": 1.08, "next_valleys": [{"band": "conduction", "at": "0.25 of the way from K to H", "from_the_edge_when_undoped_eV": 0.168, "change_eV": 0.053}], "conduction_band_at_the_level_that_one_electron_for_each_dopant_would_reach": {"slope_over_the_undoped_band's": 1.02, "at_each_pair_of_k_points": [0.97, 1.05, 1.05, 1.0], "with_only_the_seven_nearest_put_down_to_the_array": 1.02, "with_the_array's_own_slowing": 1.02, "weight_kept_percent": 97, "on_the_dopant_percent": 1.1, "mostly_in_its_shell": "p", "on_the_replaced_atom_when_undoped_percent": 0.5}, "scattering_potential_for_electrons_eV_ang3": 21.0}, "TASK, a meta-GGA made for band gaps": {"k_mesh": "5×5×5, through Γ", "spin": "It was run without spin.", "outcome": "It gives no free carriers.", "undoped_gap_eV": 1.374, "gap_change_eV": -0.041, "conduction_edge": {"shift_eV": -0.03, "weight_kept_percent": 97, "on_the_dopant_percent": 1.9}, "valence_edge": {"shift_eV": 0.01, "weight_kept_percent": 99, "on_the_dopant_percent": 0.6}, "gap_between_the_cell's_filled_and_empty_bands_at_the_k_points_run_eV": 1.299, "next_valleys": [{"band": "conduction", "at": "0.25 of the way from K to H", "from_the_edge_when_undoped_eV": 0.022, "change_eV": 0.061}], "scattering_potential_for_electrons_eV_ang3": 19.0}, "LAK, a meta-GGA made for gaps and bonding": {"k_mesh": "5×5×5, through Γ", "spin": "It was run without spin.", "outcome": "It gives no free carriers.", "undoped_gap_eV": 1.193, "gap_change_eV": -0.034, "conduction_edge": {"shift_eV": -0.023, "weight_kept_percent": 98, "on_the_dopant_percent": 1.9}, "valence_edge": {"shift_eV": 0.011, "weight_kept_percent": 99, "on_the_dopant_percent": 0.7}, "gap_between_the_cell's_filled_and_empty_bands_at_the_k_points_run_eV": 1.125, "next_valleys": [{"band": "conduction", "at": "0.25 of the way from K to H", "from_the_edge_when_undoped_eV": 0.163, "change_eV": 0.056}], "conduction_band_at_the_level_that_one_electron_for_each_dopant_would_reach": {"slope_over_the_undoped_band's": 1.02, "at_each_pair_of_k_points": [0.97, 1.05, 1.05, 0.99], "with_only_the_seven_nearest_put_down_to_the_array": 1.02, "with_the_array's_own_slowing": 1.02, "weight_kept_percent": 97, "on_the_dopant_percent": 1.0, "mostly_in_its_shell": "p", "on_the_replaced_atom_when_undoped_percent": 0.5}, "scattering_potential_for_electrons_eV_ang3": 20.0}, "agreement": "The methods agree on the number of free carriers. At the undoped lattice the gap narrows in HSE06, r²SCAN, TASK and LAK."}, "run_times": ["PBEsol relaxation of a doped cell in VASP, 6 runs (72 atoms): 428 to 863 s each on 8 vCPUs (AMD EPYC, Intel Xeon).", "r²SCAN+rVV10 relaxation of a doped cell in VASP, 2 runs (72 atoms): 1,066 to 1,912 s each on 32 vCPUs (AMD EPYC).", "r²SCAN+rVV10 stress of the doped cell in VASP (72 atoms): 1,445 s on 32 vCPUs (AMD EPYC).", "r²SCAN+rVV10 stress of the undoped cell in VASP (72 atoms): 1,370 s on 32 vCPUs (AMD EPYC).", "r²SCAN bands of the doped cell in VASP (72 atoms): 1,554 s on 32 vCPUs (AMD EPYC).", "r²SCAN bands of the undoped cell in VASP (72 atoms): 733 s on 32 vCPUs (AMD EPYC).", "TASK bands of the doped cell in VASP (72 atoms): 1,207 s on 32 vCPUs (AMD EPYC).", "TASK bands of the undoped cell in VASP (72 atoms): 1,008 s on 32 vCPUs (AMD EPYC).", "LAK bands of the doped cell in VASP (72 atoms): 1,029 s on 32 vCPUs (AMD EPYC).", "LAK bands of the undoped cell in VASP (72 atoms): 1,253 s on 32 vCPUs (AMD EPYC).", "HSE06 bands of the doped cell in VASP (72 atoms): 10,076 s on 32 vCPUs (AMD EPYC).", "HSE06 bands of the undoped cell in VASP (72 atoms): 8,681 s on 32 vCPUs (AMD EPYC)."]}